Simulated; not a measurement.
{"formula": "BiSc6Se4", "space_group": "Cmcm", "property": "Bader charges", "method": {"name": "r²SCAN, with Bader's analysis of the density", "program": "our DFT code", "known_error": "In our tests on over 100 crystals, our DFT code's and VASP's mean charges of an element differed by 0.01 e in the median, and by about 0.3 e at most, in perchlorates, where our DFT code's match a calculation with all the electrons."}, "notes": ["Sites are numbered by element in the order of the structure's list, and are given only where an element's atoms differ by 0.05 e or more.", "A Bader charge is not an oxidation state: in a salt it's usually smaller, and in an alloy it also counts how the atoms share the space.", "Our own script averages the atoms' charges, and gives any maximum of the density on a bond between two like atoms of a non-metal or metalloid to those atoms.", "Electrons between the atoms, as in an electride, count as an atom's unless the density has a maximum there.", "The values leave out spin–orbit coupling."], "structure": {"cell": {"a": 3.88, "b": 12.627, "c": 19.507}, "sites": [["Bi", "4c", 0, 0.1736, 0.25], ["Sc", "4a", 0, 0, 0], ["Sc", "4c", 0, 0.8507, 0.25], ["Sc", "8f", 0, 0.2681, 0.0958], ["Sc", "8f", 0, 0.453, 0.6633], ["Se", "8f", 0, 0.0877, 0.6232], ["Se", "8f", 0, 0.3586, 0.5387]], "relaxed_in": "r²SCAN", "starting_structure": "a calculated one from the Alexandria database"}, "values": {"mean_charges_e": {"Bi": -2.02, "Sc": 1.41, "Se": -1.6}, "charges_of_unlike_sites_e": {"Sc1": 1.61, "Sc2": 1.33, "Sc3": 1.52, "Sc4": 1.23, "Se1": -1.67, "Se2": -1.54}, "mean_basin_volumes_Å3": {"Bi": 41.7, "Sc": 13.4, "Se": 29.2}}, "ground_state": {"method": "r²SCAN", "program": "our DFT code", "energy_above_hull_meV_per_atom": 45, "magnetic_order": "none"}, "run_times": {"this_property": ["Our DFT code, r²SCAN single point with Bader charges (22 atoms, 216 k-points): 34 s on 16 vCPUs (AMD EPYC)."]}}